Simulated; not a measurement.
{"material": "amorphous SiO₂/largely crystalline HfO₂ with an oxide layer of 75% Ce and 25% Ac", "family": "dipole layers between amorphous silica and largely crystalline hafnia", "design": {"dopant": "Ac", "codopant": "Ce", "share": 75}, "added_cations_1e14_per_cm2": {"Ac": 1.81, "Ce": 5.44}, "method": "Learned potentials made this structure. NEP89 quenched the two films, and PET-MAD relaxed them, and then, with every mass set to 25 u, melted the middle of the stack at 5000 K, held it at 3200 K for 4.5 ps, cooled it to 1400 K in 9 ps and then to 100 K, and relaxed it. r²SCAN at 500 eV (PAW, Γ point, dipole correction) then relaxed it for up to 12 steps, towards 0.12 eV/Å. Atoms tagged 0 stayed where the potentials put them, and those tagged 2 moved as one body. The undoped stacks' and crystalline oxides' values were calculated beforehand in the DFT code, with the same PAW files. A threshold shift is the vacuum step of a blank, which is the same stack with a layer of HfO₂, less this stack's.", "check_against_measurements": "This method missed its check: for six elements, differences between mean shifts were 0.32 V off, where 0.25 was allowed and predicting no change gives 0.44. That supports a large change's direction, and not its size. The other quantities are unchecked. No measured shift was compared for Ac. No measured shift was compared for Ce.", "limits": "There is no silicon channel, gate metal or fixed charge, and the layer was put at the interface by hand. The potentials have no explicit long-range electrostatics. PET-MAD's energies favour large dipoles more than r²SCAN's do, so it probably exaggerates differences between layers. The slab's free faces can set its gap. The melt's height is fixed by an assumed volume for each oxide, which the added thickness mostly repeats.", "note": "This is one small glass. Its step scatters from glass to glass by 0.6 to 1.2 V, depending on the layer, so only the mean of many is a prediction. A state's shares are as the DFT code divides it among the atoms, and another division would give other shares.", "zero_of_the_shifts": "The blank only adds HfO₂ to HfO₂, which should shift nothing, yet its vacuum step lies 0.26 ± 0.05 V from that of the stack with no layer, for an unknown cause. So the zero of these shifts is unsure by about that much, and those from the blank were mostly more negative than the measured ones.", "threshold_shift_of_all_cells_V": {"mean": -0.595, "standard_error": 0.069, "cells": 121, "mean_from_the_stack_with_no_layer": -0.328}, "left_out_of_the_mean_because": "the gap was under 0.2 eV", "r2SCAN": {"vacuum_step_hafnia_less_silica_eV": -1.032, "slab_gap_eV": 0.019, "highest_filled_state_shares": {"Si": 0.0, "O": 0.96, "Hf": 0.03, "Ce": 0.0, "Ac": 0.0}, "lowest_empty_state_shares": {"Si": 0.0, "O": 0.96, "Hf": 0.03, "Ce": 0.01, "Ac": 0.0}, "threshold_shift_V": -0.594, "largest_force_left_eV_per_angstrom": 0.084, "dopants": {"Ac": {"effective_coordination_number": 7.72, "oxygen_bond_angstrom": 2.676, "share_of_its_oxygens_on_Si": 0.82, "share_of_its_oxygens_on_Hf": 0.41}, "Ce": {"effective_coordination_number": 5.28, "oxygen_bond_angstrom": 2.253, "share_of_its_oxygens_on_Si": 0.34, "share_of_its_oxygens_on_Hf": 0.62}}, "Si_O_Si_bridges": 37, "oxygens_on_one_Si": 20, "O_O_bonds": 0}, "structure_from_the_learned_potentials": {"cell_angstrom": [10.5, 10.5, 30.0], "elements": "Si Si O O Si O O Si O Si Si Si O O O O Si Si O O O O Si O O O O O Si O Si O O O O O Si O Si O Si O O O O O O O O O Si O Si Si Si Si O Si O O O O O Si Si O O O O O O Si O O O O O O Hf O O O O O Hf O O Hf O Hf O O Hf O O O Hf Hf O Hf Hf O O Hf O O O O Hf Hf O Hf Hf Hf O O O O Hf O O O O O O O Hf O Hf Hf O O Hf O O O O Hf Hf Hf O Hf O O Ce O O O O O Ac Ce O O O Ce O O O Ac O Ce O Ce O O Ce", "tags": "10011110111001011101001010100101101010011100011111101000111000010011101011221221211222222111112112122221121222212121111222111111212221212121112211111111111111111111111", "positions_angstrom": [[7.701, 1.516, 17.173], [10.06, 7.42, 6.515], [2.42, 7.739, 7.653], [3.746, 8.087, 9.984], [10.201, 2.057, 12.963], [1.534, 4.497, 11.246], [7.455, 2.774, 16.159], [6.4, 3.985, 7.061], [4.881, 1.56, 10.714], [1.974, 6.422, 15.885], [7.392, 0.961, 12.767], [7.18, 6.887, 6.208], [9.618, 8.591, 7.566], [7.676, 5.221, 12.916], [2.889, 2.609, 8.577], [0.533, 9.553, 10.115], [0.374, 3.612, 10.389], [7.84, 4.491, 9.804], [6.654, 5.325, 6.118], [0.351, 3.219, 13.862], [2.307, 5.9, 5.857], [6.117, 7.909, 5.478], [3.19, 4.667, 11.56], [0.992, 3.598, 7.051], [4.074, 4.369, 10.209], [8.722, 7.001, 5.649], [10.424, 2.433, 11.389], [6.251, 1.048, 8.625], [8.091, 9.01, 7.931], [3.72, 3.613, 12.668], [3.432, 8.661, 8.503], [0.115, 8.557, 12.761], [0.986, 8.789, 18.264], [0.709, 1.144, 8.499], [9.449, 4.437, 10.15], [4.889, 4.062, 7.631], [7.863, 7.54, 10.542], [2.571, 5.163, 8.332], [4.986, 8.916, 6.103], [1.508, 7.325, 11.034], [1.58, 0.17, 9.523], [9.467, 7.414, 10.816], [0.806, 8.001, 5.611], [0.138, 6.085, 7.275], [6.625, 2.439, 6.48], [2.232, 0.913, 10.794], [7.332, 0.762, 11.136], [1.197, 6.073, 18.937], [8.566, 2.03, 13.164], [7.0, 3.209, 10.42], [3.053, 7.711, 11.427], [2.778, 10.134, 8.496], [0.257, 8.341, 11.167], [1.266, 2.675, 8.386], [3.678, 4.028, 8.697], [6.469, 0.862, 7.0], [3.537, 6.224, 11.965], [7.175, 6.714, 13.287], [8.058, 6.474, 17.58], [7.447, 4.266, 8.26], [7.717, 10.283, 6.944], [4.834, 8.659, 7.709], [3.55, 8.438, 5.416], [6.39, 1.673, 10.168], [1.484, 5.181, 7.106], [7.299, 7.582, 7.694], [0.392, 0.633, 13.247], [7.809, 8.9, 9.57], [8.832, 1.545, 18.4], [5.354, 0.035, 6.075], [3.125, 9.017, 12.393], [2.321, 7.546, 6.038], [10.304, 9.263, 15.78], [7.764, 1.08, 20.882], [3.666, 4.426, 24.533], [6.112, 7.92, 24.58], [3.015, 0.785, 14.417], [6.431, 6.168, 22.768], [7.548, 0.921, 23.048], [4.089, 4.469, 18.968], [3.71, 6.165, 22.572], [0.824, 1.376, 16.075], [4.016, 1.812, 18.683], [8.965, 9.668, 22.571], [7.549, 4.42, 23.054], [8.919, 7.921, 24.529], [3.665, 0.921, 24.523], [2.3, 7.918, 23.05], [6.107, 0.916, 24.573], [10.336, 0.002, 17.648], [4.386, 2.751, 16.087], [2.042, 7.474, 14.637], [8.245, 9.734, 20.124], [10.322, 3.746, 20.343], [8.913, 0.923, 24.525], [1.719, 7.737, 20.908], [4.803, 10.382, 18.648], [10.213, 6.168, 24.157], [6.526, 9.661, 19.147], [2.3, 4.42, 23.054], [4.965, 9.666, 24.152], [6.43, 2.671, 22.766], [1.185, 9.669, 22.77], [8.551, 2.826, 20.164], [9.889, 3.846, 17.594], [6.11, 4.416, 24.584], [7.564, 7.996, 20.95], [8.959, 2.674, 22.572], [4.962, 6.167, 24.16], [2.297, 0.92, 23.053], [3.71, 2.676, 22.574], [0.398, 5.669, 20.767], [7.551, 7.918, 23.054], [5.29, 3.323, 17.809], [1.181, 6.168, 22.763], [8.941, 8.999, 18.24], [2.201, 4.662, 20.906], [7.61, 4.417, 20.986], [0.555, 3.47, 16.012], [8.917, 4.426, 24.53], [3.713, 9.666, 22.568], [1.18, 2.669, 22.763], [2.243, 0.97, 20.9], [5.996, 4.928, 16.498], [10.219, 10.353, 19.921], [6.654, 8.714, 16.038], [8.352, 9.212, 15.122], [1.837, 4.92, 15.236], [10.212, 9.668, 24.159], [10.119, 7.326, 18.046], [0.862, 7.916, 24.58], [0.856, 0.92, 24.582], [4.962, 2.669, 24.159], [1.664, 0.72, 18.376], [0.86, 4.416, 24.58], [7.239, 3.818, 18.663], [3.669, 7.919, 24.522], [1.662, 9.676, 20.08], [10.211, 2.669, 24.157], [8.228, 4.582, 16.876], [7.758, 10.086, 13.502], [2.911, 1.379, 16.588], [6.436, 9.667, 22.76], [8.959, 6.171, 22.572], [5.577, 7.099, 16.471], [3.546, 9.062, 19.484], [5.389, 6.887, 18.761], [5.846, 6.544, 14.216], [6.245, 1.388, 17.846], [7.047, 7.69, 11.945], [10.313, 5.775, 13.492], [1.44, 9.566, 14.23], [7.409, 6.043, 10.046], [3.224, 6.66, 16.919], [0.434, 6.595, 16.407], [3.679, 1.103, 12.369], [2.042, 3.175, 17.46], [9.402, 6.573, 19.8], [8.435, 0.375, 16.316], [5.783, 3.808, 14.19], [5.953, 1.554, 13.26], [3.286, 6.522, 19.358], [3.972, 10.195, 16.877], [2.15, 2.76, 19.599], [8.4, 7.354, 14.206], [9.338, 4.672, 15.252], [7.211, 6.218, 19.811]]}, "structure_after_r2SCAN": {"cell_angstrom": [10.5, 10.5, 30.0], "elements": "Si Si O O Si O O Si O Si Si Si O O O O Si Si O O O O Si O O O O O Si O Si O O O O O Si O Si O Si O O O O O O O O O Si O Si Si Si Si O Si O O O O O Si Si O O O O O O Si O O O O O O Hf O O O O O Hf O O Hf O Hf O O Hf O O O Hf Hf O Hf Hf O O Hf O O O O Hf Hf O Hf Hf Hf O O O O Hf O O O O O O O Hf O Hf Hf O O Hf O O O O Hf Hf Hf O Hf O O Ce O O O O O Ac Ce O O O Ce O O O Ac O Ce O Ce O O Ce", "tags": "10011110111001011101001010100101101010011100011111101000111000010011101011221221211222222111112112122221121222212121111222111111212221212121112211111111111111111111111", "positions_angstrom": [[7.786, 1.74, 16.914], [10.06, 7.42, 6.515], [2.42, 7.739, 7.653], [3.726, 8.072, 9.982], [10.009, 2.107, 12.916], [1.498, 4.471, 11.216], [7.532, 3.012, 15.938], [6.4, 3.985, 7.061], [4.822, 1.707, 10.606], [1.975, 6.482, 15.638], [7.278, 0.987, 12.698], [7.18, 6.887, 6.208], [9.618, 8.591, 7.566], [7.693, 5.386, 12.783], [2.889, 2.609, 8.577], [0.503, 9.534, 9.996], [0.323, 3.589, 10.363], [7.816, 4.528, 9.799], [6.654, 5.325, 6.118], [0.2, 3.277, 13.765], [2.307, 5.9, 5.857], [6.117, 7.909, 5.478], [3.146, 4.674, 11.528], [0.992, 3.598, 7.051], [4.064, 4.412, 10.201], [8.722, 7.001, 5.649], [10.335, 2.398, 11.341], [6.251, 1.048, 8.625], [8.091, 9.01, 7.931], [3.672, 3.594, 12.614], [3.432, 8.661, 8.503], [0.038, 8.604, 12.611], [1.052, 9.077, 18.085], [0.709, 1.144, 8.499], [9.425, 4.475, 10.166], [4.889, 4.062, 7.631], [7.819, 7.576, 10.457], [2.571, 5.163, 8.332], [4.986, 8.916, 6.103], [1.448, 7.302, 10.966], [1.568, 0.163, 9.49], [9.427, 7.389, 10.707], [0.806, 8.001, 5.611], [0.138, 6.085, 7.275], [6.625, 2.439, 6.48], [2.152, 0.891, 10.804], [7.24, 0.776, 11.084], [1.258, 6.395, 18.742], [8.359, 2.166, 13.071], [6.976, 3.25, 10.426], [2.985, 7.708, 11.395], [2.778, 10.134, 8.496], [0.205, 8.341, 11.03], [1.266, 2.675, 8.386], [3.678, 4.028, 8.697], [6.469, 0.862, 7.0], [3.45, 6.228, 11.966], [7.162, 6.866, 13.166], [8.191, 6.762, 17.399], [7.447, 4.266, 8.26], [7.717, 10.283, 6.944], [4.834, 8.659, 7.709], [3.55, 8.438, 5.416], [6.351, 1.731, 10.118], [1.484, 5.181, 7.106], [7.299, 7.582, 7.694], [0.027, 0.643, 13.317], [7.789, 8.96, 9.545], [8.875, 1.745, 18.177], [5.354, 0.035, 6.075], [3.012, 9.029, 12.338], [2.321, 7.546, 6.038], [10.271, 9.264, 15.8], [7.869, 1.508, 20.655], [3.794, 4.822, 24.288], [6.239, 8.316, 24.336], [2.832, 0.876, 14.321], [6.559, 6.564, 22.524], [7.676, 1.316, 22.804], [4.093, 4.668, 18.719], [3.838, 6.561, 22.327], [0.744, 1.6, 15.953], [4.113, 2.043, 18.496], [9.093, 10.064, 22.327], [7.677, 4.815, 22.81], [9.047, 8.317, 24.284], [3.793, 1.317, 24.279], [2.428, 8.313, 22.805], [6.234, 1.312, 24.328], [10.408, 0.297, 17.426], [4.422, 2.929, 15.89], [1.972, 7.542, 14.415], [8.368, 10.14, 19.984], [10.428, 4.115, 20.129], [9.041, 1.318, 24.28], [1.881, 8.111, 20.692], [4.924, 10.659, 18.346], [10.341, 6.564, 23.913], [6.616, 9.909, 19.013], [2.428, 4.816, 22.81], [5.092, 10.062, 23.907], [6.558, 3.066, 22.521], [1.313, 10.065, 22.526], [8.646, 3.227, 19.826], [9.825, 4.035, 17.475], [6.238, 4.811, 24.339], [7.697, 8.373, 20.753], [9.086, 3.07, 22.327], [5.09, 6.563, 23.915], [2.424, 1.316, 22.808], [3.837, 3.072, 22.329], [0.443, 6.013, 20.561], [7.679, 8.314, 22.809], [5.336, 3.54, 17.587], [1.309, 6.564, 22.518], [8.993, 9.333, 18.17], [2.309, 5.067, 20.684], [7.756, 4.824, 20.724], [0.493, 3.69, 15.839], [9.045, 4.822, 24.285], [3.841, 10.062, 22.323], [1.308, 3.065, 22.518], [2.346, 1.321, 20.682], [6.057, 5.138, 16.296], [10.336, 10.664, 19.739], [6.634, 8.902, 16.012], [8.318, 9.318, 15.061], [1.846, 5.0, 14.966], [10.34, 10.064, 23.914], [10.224, 7.62, 17.778], [0.989, 8.312, 24.335], [0.984, 1.316, 24.337], [5.09, 3.065, 23.914], [1.774, 0.964, 18.15], [0.988, 4.812, 24.335], [7.242, 4.065, 18.451], [3.797, 8.315, 24.278], [1.79, 10.028, 19.843], [10.339, 3.065, 23.912], [8.235, 4.866, 16.672], [7.663, 10.134, 13.436], [2.925, 1.594, 16.332], [6.564, 10.063, 22.516], [9.087, 6.566, 22.327], [5.449, 7.265, 16.172], [3.653, 9.362, 19.201], [5.416, 7.123, 18.498], [5.782, 6.7, 14.018], [6.324, 1.59, 17.565], [7.008, 7.823, 11.839], [10.299, 5.875, 13.184], [1.343, 9.629, 14.053], [7.346, 6.071, 10.016], [3.228, 6.775, 16.66], [0.496, 6.601, 16.286], [3.686, 1.199, 12.281], [2.047, 3.394, 17.224], [9.507, 6.979, 19.588], [8.511, 0.591, 16.069], [5.915, 3.911, 13.967], [5.823, 1.543, 13.189], [3.329, 6.789, 19.168], [4.026, 10.435, 16.63], [2.287, 3.12, 19.375], [8.341, 7.482, 14.134], [9.364, 4.9, 15.094], [7.314, 6.644, 19.547]]}, "run_times": ["melt and quench of 2 cells with the learned potential PET-MAD, 64 runs (167 atoms): 2,176 to 5,663 s each on 4 vCPUs (AMD EPYC, Intel Xeon).", "r²SCAN relaxation, 126 runs (167 atoms): 623 to 8,731 s each on 16 vCPUs (AMD EPYC, Intel Xeon).", "HSE06 single point, 4 runs (167 atoms): 1,169 to 1,828 s each on 16 vCPUs (AMD EPYC, Intel Xeon).", "r²SCAN relaxation, with no result as it passed its time limit: 21,604 s on 16 vCPUs (Intel Xeon)."]}